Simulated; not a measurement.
{"formula": "NaInSnCl4", "space_group": "P2_1/m", "property": "electric field gradients and quadrupole couplings", "method": {"name": "r²SCAN+rVV10", "program": "dft", "known_error": "In our tests on 74 crystals, 83 quadrupole couplings of various elements lay typically 10% from the measured ones, and within 25% four times in five, though small ones can be far off."}, "notes": ["The gradients are for atoms at rest. Vzz is the tensor's principal value of largest size. A coupling is the size of eQVzz/h, for the isotope's tabulated quadrupole moment Q (Stone, IAEA, INDC(NDS)-0833, 2021). A site's number counts its element's sites in the structure's order.", "Spin–orbit coupling is left out, which can move the gradients at and beside In and Sn. In our tests it moved some heavy elements' by next to nothing, and Bi's in Bi₂Se₃ by over half.", "The remaining notes are on the crystal's structure and ground state.", "The gap of a halide in r²SCAN+rVV10 is typically 25 to 35% too narrow, by our tests."], "caution": "Some of these results are doubtful; see the notes after them.", "values": {"sites": {"Na": {"Vzz_1e21_V_per_m2": -0.88, "asymmetry": 0.73, "isotope": "23Na", "quadrupole_coupling_size_MHz": 2.22, "highest_NQR_line_MHz": 1.21}, "In": {"Vzz_1e21_V_per_m2": -11.6, "asymmetry": 0.23, "isotope": "115In", "quadrupole_coupling_size_MHz": 217, "highest_NQR_line_MHz": 36.0}, "Sn": {"Vzz_1e21_V_per_m2": -20.8, "asymmetry": 0.42}, "Cl1": {"Vzz_1e21_V_per_m2": 3.25, "asymmetry": 0.82, "Vzz_axis": "towards a neighbouring In", "isotope": "35Cl", "quadrupole_coupling_size_MHz": 6.42, "highest_NQR_line_MHz": 3.55}, "Cl2": {"Vzz_1e21_V_per_m2": 6.64, "asymmetry": 0.53, "Vzz_axis": "towards a neighbouring Sn", "isotope": "35Cl", "quadrupole_coupling_size_MHz": 13.1, "highest_NQR_line_MHz": 6.86}, "Cl3": {"Vzz_1e21_V_per_m2": 12.0, "asymmetry": 0.29, "Vzz_axis": "towards a neighbouring Sn", "isotope": "35Cl", "quadrupole_coupling_size_MHz": 23.6, "highest_NQR_line_MHz": 12.0}}}, "structure": {"cell": {"a": 8.191, "b": 6.779, "c": 8.036, "beta": 106.78}, "sites": [["Na", "2e", 0.1985, 0.25, 0.1907], ["In", "2e", 0.4995, 0.25, 0.7926], ["Sn", "2e", 0.0213, 0.25, 0.7047], ["Cl", "2e", 0.4913, 0.25, 0.1279], ["Cl", "2e", 0.883, 0.25, 0.967], ["Cl", "4f", 0.1957, 0.5018, 0.445]], "relaxed_in": "r²SCAN+rVV10", "starting_structure": "a calculated one from the Alexandria database"}, "ground_state": {"method": "r²SCAN+rVV10", "program": "dft", "energy_above_hull_meV_per_atom": 128, "magnetic_order": "none"}, "notes_on_the_results": {"notes": ["By Löwdin's projections, Cl1's p orbital along the axis of Vzz holds 1.79 electrons, and the two across it 1.88 each on average; Cl2's p orbital along the axis of Vzz holds 1.73 electrons, and the two across it 1.90 each on average; Cl3's p orbital along the axis of Vzz holds 1.66 electrons, and the two across it 1.91 each on average. These counts move charge from anions to cations, so they compare only between sites with like neighbours, and to about 0.03 electron. In our tests such counts followed large changes of a gradient, but not always those of about 10%.", "Where the asymmetry is near 1, Vzz's sign and axis say little."]}, "run_times": {"this_property": ["r²SCAN+rVV10 single point with electric field gradients (14 atoms, 90 k-points): 10 s on 16 vCPUs (Intel Xeon).", "r²SCAN+rVV10 single point (14 atoms, 90 k-points): 9 s on 16 vCPUs (AMD EPYC).", "Together these used 5.1 vCPU-minutes."]}}